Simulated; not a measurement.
{"formula": "Ca4AuGa", "space_group": "C2/c", "property": "Bader charges", "method": {"name": "r²SCAN, with Bader's analysis of the density", "program": "our DFT code", "known_error": "In our tests on over 100 crystals, our DFT code's and VASP's mean charges of an element differed by 0.01 e in the median, and by about 0.3 e at most, in perchlorates, where our DFT code's match a calculation with all the electrons."}, "notes": ["Sites are numbered by element in the order of the structure's list, and are given only where an element's atoms differ by 0.05 e or more.", "A Bader charge is not an oxidation state: in a salt it's usually smaller, and in an alloy it also counts how the atoms share the space.", "Our own script averages the atoms' charges, and gives any maximum of the density on a bond between two like atoms of a non-metal or metalloid to those atoms.", "Electrons between the atoms, as in an electride, count as an atom's unless the density has a maximum there.", "The values leave out spin–orbit coupling."], "structure": {"cell": {"a": 9.508, "b": 13.983, "c": 6.817, "beta": 124.36}, "sites": [["Ca", "8f", 0.1253, 0.1808, 0.0897], ["Ca", "8f", 0.1973, 0.4425, 0.2641], ["Au", "4e", 0, 0.0047, 0.25], ["Ga", "4e", 0, 0.6344, 0.25]], "relaxed_in": "r²SCAN", "starting_structure": "a calculated one from the Alexandria database"}, "values": {"mean_charges_e": {"Ca": 1.24, "Au": -2.17, "Ga": -2.78}, "charges_of_unlike_sites_e": {"Ca1": 1.26, "Ca2": 1.21}, "mean_basin_volumes_Å3": {"Ca": 19.4, "Au": 48.6, "Ga": 61.0}}, "ground_state": {"method": "r²SCAN", "program": "our DFT code", "energy_above_hull_meV_per_atom": 55, "magnetic_order": "none"}, "run_times": {"this_property": ["Our DFT code, r²SCAN single point with Bader charges (12 atoms, 240 k-points): 32 s on 16 vCPUs (Intel Xeon)."]}}